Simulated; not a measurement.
{"material": "amorphous La₁O₁.₀₉N₀.₂₇ on 4H-SiC", "family": "amorphous insulators on GaN and silicon carbide", "design": {"channel": "4H-SiC", "host": "La", "guest": null, "share": 0.5, "nitrogen": 0.2}, "what": "one periodic stack of amorphous La₁O₁.₀₉N₀.₂₇ and 4H-SiC(0001), with two interfaces", "formula": "La36C120H24N12O48Si120", "method": "Quenched from the melt with the learned potential PET-MAD, and partly relaxed in r²SCAN with the channel's inner planes held. The barriers use this stack's line-up, HSE06 edges for the channel, and dielectric-dependent PBE0 edges for the vibrating glass. The channel is two mirrored halves, whose backs are capped with hydrogen and face each other across a gap.", "check_against_measurements": {"summary": "Barriers for holes were compared with 18 photoemission values from three groups, mostly of simple oxides on GaN. A change of insulator within one group's values was 0.63 eV off, against 1.03 eV for predicting no change, but among the metal oxides alone it was hardly better than predicting no change. Barriers for electrons failed the same check (1.6 eV off, no better than no change), and oxynitrides, the interface's own dipole and the other properties are unchecked.", "properties": {"barrier for holes": {"bar": "missed, with an error in a change of 0.63 eV, where 0.5 was allowed and predicting no change gives 1.03", "least_change_taken_as_resolved": "0.65 eV"}}, "failed": {"barrier for electrons": "an error in a change of 1.63 eV, against a bar of 0.50 and 1.60 for predicting no change"}}, "known_limit": "Against 12 measured cases on GaN and SiC, ten of this method's conduction edges were within about 0.8 eV, as often high as low. MgO's was about 3 eV too low, and that of an oxide of Al and Ti 1.5 eV too high. So a change in the barrier for electrons between insulators was no better than predicting none.", "caveats": ["By our own rule, a cell is partly crystallised if its cations' strongest Bragg peak is over half a perfect crystal's. Glassy ones have 0.15 to 0.4 of it, and some lie between.", "The hybrid's gaps of these glasses can miss those of real films by about 2 eV either way. Silica's is 9.9 eV against a measured 8.9 (Afanas'ev and Stesmans, 2000), and MgO's barriers on GaN are 2.3 eV for holes and 0.1 for electrons, against a measured 1.2 and 2.8 (Supardan and colleagues, 2019)."], "quench_ps": 13.8, "partly_crystallised": false, "strongest_bragg_peak_of_the_cations": 0.4, "barriers_ev": {"electrons": -0.641, "holes": 0.711}, "r2scan_gap_at_one_k_point_ev": 1.356, "largest_force_left_ev_angstrom": 0.025, "structure_from_learned_potential": {"lattice_angstrom": [[9.228, 5.328, 0.0], [-9.228, 5.328, 0.0], [0.0, 0.0, 48.558]], "sites_fractional": [["Si", 0.0022, 0.506, 0.5656], ["Si", 0.169, 0.8336, 0.5644], ["Si", 0.9996, 0.0035, 0.5648], ["Si", 0.1606, 0.3328, 0.5647], ["Si", 0.3383, 0.6618, 0.5638], ["Si", 0.3317, 0.1663, 0.5662], ["Si", 0.4984, 0.4967, 0.5665], ["Si", 0.6652, 0.8304, 0.5544], ["Si", 0.4984, 0.996, 0.5657], ["Si", 0.6679, 0.3344, 0.5657], ["Si", 0.8368, 0.6774, 0.5672], ["Si", 0.8276, 0.1668, 0.5663], ["C", 0.1713, 0.6673, 0.5517], ["C", 0.334, 0.0013, 0.552], ["C", 0.1664, 0.1681, 0.5519], ["C", 0.3329, 0.4947, 0.5514], ["C", 0.4985, 0.8318, 0.55], ["C", 0.4997, 0.3325, 0.5526], ["C", 0.6642, 0.6619, 0.5514], ["C", 0.832, 0.0009, 0.5512], ["C", 0.6636, 0.166, 0.552], ["C", 0.834, 0.5054, 0.553], ["C", 0.0026, 0.8373, 0.5517], ["C", 0.9953, 0.3338, 0.552], ["Si", 0.1671, 0.6663, 0.5128], ["Si", 0.3336, 0.001, 0.5131], ["Si", 0.1672, 0.1668, 0.513], ["Si", 0.333, 0.4983, 0.5127], ["Si", 0.4987, 0.8334, 0.5113], ["Si", 0.4995, 0.3328, 0.5133], ["Si", 0.6661, 0.6642, 0.512], ["Si", 0.8341, 0.0014, 0.5118], ["Si", 0.6661, 0.1672, 0.5132], ["Si", 0.8337, 0.5011, 0.5136], ["Si", 0.0007, 0.8338, 0.513], ["Si", 0.9987, 0.3337, 0.5131], ["C", 0.1667, 0.5, 0.4997], ["C", 0.3333, 0.8333, 0.4997], ["C", 0.1667, 1.0, 0.4997], ["C", 0.3333, 0.3333, 0.4997], ["C", 0.5, 0.6667, 0.4997], ["C", 0.5, 0.1667, 0.4997], ["C", 0.6667, 0.5, 0.4997], ["C", 0.8333, 0.8333, 0.4997], ["C", 0.6667, 1.0, 0.4997], ["C", 0.8333, 0.3333, 0.4997], ["C", 0.0, 0.6667, 0.4997], ["C", 0.0, 0.1667, 0.4997], ["Si", 0.1667, 0.5, 0.4607], ["Si", 0.3333, 0.8333, 0.4607], ["Si", 0.1667, 1.0, 0.4607], ["Si", 0.3333, 0.3333, 0.4607], ["Si", 0.5, 0.6667, 0.4607], ["Si", 0.5, 0.1667, 0.4607], ["Si", 0.6667, 0.5, 0.4607], ["Si", 0.8333, 0.8333, 0.4607], ["Si", 0.6667, 1.0, 0.4607], ["Si", 0.8333, 0.3333, 0.4607], ["Si", 0.0, 0.6667, 0.4607], ["Si", 0.0, 0.1667, 0.4607], ["C", 0.1667, 0.6667, 0.4477], ["C", 0.3333, 0.0, 0.4477], ["C", 0.1667, 0.1667, 0.4477], ["C", 0.3333, 0.5, 0.4477], ["C", 0.5, 0.8333, 0.4477], ["C", 0.5, 0.3333, 0.4477], ["C", 0.6667, 0.6667, 0.4477], ["C", 0.8333, 0.0, 0.4477], ["C", 0.6667, 0.1667, 0.4477], ["C", 0.8333, 0.5, 0.4477], ["C", 0.0, 0.8333, 0.4477], ["C", 0.0, 0.3333, 0.4477], ["Si", 0.1667, 0.6667, 0.4088], ["Si", 0.3333, 0.0, 0.4088], ["Si", 0.1667, 0.1667, 0.4088], ["Si", 0.3333, 0.5, 0.4088], ["Si", 0.5, 0.8333, 0.4088], ["Si", 0.5, 0.3333, 0.4088], ["Si", 0.6667, 0.6667, 0.4088], ["Si", 0.8333, 0.0, 0.4088], ["Si", 0.6667, 0.1667, 0.4088], ["Si", 0.8333, 0.5, 0.4088], ["Si", 0.0, 0.8333, 0.4088], ["Si", 0.0, 0.3333, 0.4088], ["C", 1.0, 0.5, 0.3959], ["C", 0.1667, 0.8333, 0.3959], ["C", 0.0, 0.0, 0.3959], ["C", 0.1667, 0.3333, 0.3959], ["C", 0.3333, 0.6667, 0.3959], ["C", 0.3333, 0.1667, 0.3959], ["C", 0.5, 0.5, 0.3959], ["C", 0.6667, 0.8333, 0.3959], ["C", 0.5, 1.0, 0.3959], ["C", 0.6667, 0.3333, 0.3959], ["C", 0.8333, 0.6667, 0.3959], ["C", 0.8333, 0.1667, 0.3959], ["Si", 1.0, 0.5, 0.3569], ["Si", 0.1667, 0.8333, 0.3569], ["Si", 0.0, 0.0, 0.3569], ["Si", 0.1667, 0.3333, 0.3569], ["Si", 0.3333, 0.6667, 0.3569], ["Si", 0.3333, 0.1667, 0.3569], ["Si", 0.5, 0.5, 0.3569], ["Si", 0.6667, 0.8333, 0.3569], ["Si", 0.5, 1.0, 0.3569], ["Si", 0.6667, 0.3333, 0.3569], ["Si", 0.8333, 0.6667, 0.3569], ["Si", 0.8333, 0.1667, 0.3569], ["C", 0.1667, 0.6667, 0.344], ["C", 0.3333, 0.0, 0.344], ["C", 0.1667, 0.1667, 0.344], ["C", 0.3333, 0.5, 0.344], ["C", 0.5, 0.8333, 0.344], ["C", 0.5, 0.3333, 0.344], ["C", 0.6667, 0.6667, 0.344], ["C", 0.8333, 0.0, 0.344], ["C", 0.6667, 0.1667, 0.344], ["C", 0.8333, 0.5, 0.344], ["C", 0.0, 0.8333, 0.344], ["C", 0.0, 0.3333, 0.344], ["H", 0.1667, 0.6667, 0.3219], ["H", 0.3333, 0.0, 0.3219], ["H", 0.1667, 0.1667, 0.3219], ["H", 0.3333, 0.5, 0.3219], ["H", 0.5, 0.8333, 0.3219], ["H", 0.5, 0.3333, 0.3219], ["H", 0.6667, 0.6667, 0.3219], ["H", 0.8333, 0.0, 0.3219], ["H", 0.6667, 0.1667, 0.3219], ["H", 0.8333, 0.5, 0.3219], ["H", 0.0, 0.8333, 0.3219], ["H", 0.0, 0.3333, 0.3219], ["Si", 0.997, 0.4968, 0.9998], ["Si", 0.1683, 0.8331, 0.9989], ["Si", 0.0105, 0.0081, 0.9964], ["Si", 0.1671, 0.3354, 0.0085], ["Si", 0.3269, 0.6626, 0.9998], ["Si", 0.3385, 0.1741, 0.0004], ["Si", 0.4961, 0.5016, 0.0011], ["Si", 0.6701, 0.8359, 0.9985], ["Si", 0.5022, 0.0035, 0.9958], ["Si", 0.6671, 0.3383, 0.0005], ["Si", 0.837, 0.6713, 0.9955], ["Si", 0.8398, 0.1653, 0.0003], ["C", 0.1638, 0.6653, 0.0129], ["C", 0.3359, 0.0029, 0.0116], ["C", 0.1702, 0.169, 0.014], ["C", 0.3336, 0.5037, 0.0152], ["C", 0.499, 0.8335, 0.0109], ["C", 0.5017, 0.3378, 0.014], ["C", 0.6683, 0.668, 0.0115], ["C", 0.8381, 0.9992, 0.0123], ["C", 0.6699, 0.1684, 0.0116], ["C", 0.8348, 0.5045, 0.0123], ["C", 0.0025, 0.8368, 0.011], ["C", 0.9991, 0.334, 0.0146], ["Si", 0.166, 0.667, 0.0516], ["Si", 0.3342, 0.0003, 0.0509], ["Si", 0.1667, 0.1656, 0.0527], ["Si", 0.334, 0.5013, 0.0534], ["Si", 0.5, 0.834, 0.0507], ["Si", 0.5006, 0.3341, 0.0523], ["Si", 0.668, 0.6673, 0.0509], ["Si", 0.834, 0.9989, 0.0512], ["Si", 0.6666, 0.1661, 0.051], ["Si", 0.8338, 0.5019, 0.0512], ["Si", 0.9998, 0.8337, 0.0505], ["Si", 0.9991, 0.3335, 0.0531], ["C", 0.1667, 0.5, 0.0647], ["C", 0.3333, 0.8333, 0.0647], ["C", 0.1667, 1.0, 0.0647], ["C", 0.3333, 0.3333, 0.0647], ["C", 0.5, 0.6667, 0.0647], ["C", 0.5, 0.1667, 0.0647], ["C", 0.6667, 0.5, 0.0647], ["C", 0.8333, 0.8333, 0.0647], ["C", 0.6667, 1.0, 0.0647], ["C", 0.8333, 0.3333, 0.0647], ["C", 0.0, 0.6667, 0.0647], ["C", 0.0, 0.1667, 0.0647], ["Si", 0.1667, 0.5, 0.1037], ["Si", 0.3333, 0.8333, 0.1037], ["Si", 0.1667, 1.0, 0.1037], ["Si", 0.3333, 0.3333, 0.1037], ["Si", 0.5, 0.6667, 0.1037], ["Si", 0.5, 0.1667, 0.1037], ["Si", 0.6667, 0.5, 0.1037], ["Si", 0.8333, 0.8333, 0.1037], ["Si", 0.6667, 1.0, 0.1037], ["Si", 0.8333, 0.3333, 0.1037], ["Si", 0.0, 0.6667, 0.1037], ["Si", 0.0, 0.1667, 0.1037], ["C", 0.1667, 0.6667, 0.1167], ["C", 0.3333, 0.0, 0.1167], ["C", 0.1667, 0.1667, 0.1167], ["C", 0.3333, 0.5, 0.1167], ["C", 0.5, 0.8333, 0.1167], ["C", 0.5, 0.3333, 0.1167], ["C", 0.6667, 0.6667, 0.1167], ["C", 0.8333, 0.0, 0.1167], ["C", 0.6667, 0.1667, 0.1167], ["C", 0.8333, 0.5, 0.1167], ["C", 0.0, 0.8333, 0.1167], ["C", 0.0, 0.3333, 0.1167], ["Si", 0.1667, 0.6667, 0.1556], ["Si", 0.3333, 0.0, 0.1556], ["Si", 0.1667, 0.1667, 0.1556], ["Si", 0.3333, 0.5, 0.1556], ["Si", 0.5, 0.8333, 0.1556], ["Si", 0.5, 0.3333, 0.1556], ["Si", 0.6667, 0.6667, 0.1556], ["Si", 0.8333, 0.0, 0.1556], ["Si", 0.6667, 0.1667, 0.1556], ["Si", 0.8333, 0.5, 0.1556], ["Si", 0.0, 0.8333, 0.1556], ["Si", 0.0, 0.3333, 0.1556], ["C", 1.0, 0.5, 0.1684], ["C", 0.1667, 0.8333, 0.1684], ["C", 0.0, 0.0, 0.1684], ["C", 0.1667, 0.3333, 0.1684], ["C", 0.3333, 0.6667, 0.1684], ["C", 0.3333, 0.1667, 0.1684], ["C", 0.5, 0.5, 0.1684], ["C", 0.6667, 0.8333, 0.1684], ["C", 0.5, 1.0, 0.1684], ["C", 0.6667, 0.3333, 0.1684], ["C", 0.8333, 0.6667, 0.1684], ["C", 0.8333, 0.1667, 0.1684], ["Si", 1.0, 0.5, 0.2074], ["Si", 0.1667, 0.8333, 0.2074], ["Si", 0.0, 0.0, 0.2074], ["Si", 0.1667, 0.3333, 0.2074], ["Si", 0.3333, 0.6667, 0.2074], ["Si", 0.3333, 0.1667, 0.2074], ["Si", 0.5, 0.5, 0.2074], ["Si", 0.6667, 0.8333, 0.2074], ["Si", 0.5, 1.0, 0.2074], ["Si", 0.6667, 0.3333, 0.2074], ["Si", 0.8333, 0.6667, 0.2074], ["Si", 0.8333, 0.1667, 0.2074], ["C", 0.1667, 0.6667, 0.2204], ["C", 0.3333, 0.0, 0.2204], ["C", 0.1667, 0.1667, 0.2204], ["C", 0.3333, 0.5, 0.2204], ["C", 0.5, 0.8333, 0.2204], ["C", 0.5, 0.3333, 0.2204], ["C", 0.6667, 0.6667, 0.2204], ["C", 0.8333, 0.0, 0.2204], ["C", 0.6667, 0.1667, 0.2204], ["C", 0.8333, 0.5, 0.2204], ["C", 0.0, 0.8333, 0.2204], ["C", 0.0, 0.3333, 0.2204], ["H", 0.1667, 0.6667, 0.2424], ["H", 0.3333, 0.0, 0.2424], ["H", 0.1667, 0.1667, 0.2424], ["H", 0.3333, 0.5, 0.2424], ["H", 0.5, 0.8333, 0.2424], ["H", 0.5, 0.3333, 0.2424], ["H", 0.6667, 0.6667, 0.2424], ["H", 0.8333, 0.0, 0.2424], ["H", 0.6667, 0.1667, 0.2424], ["H", 0.8333, 0.5, 0.2424], ["H", 0.0, 0.8333, 0.2424], ["H", 0.0, 0.3333, 0.2424], ["O", 0.1315, 0.3827, 0.6565], ["O", 0.1504, 0.3368, 0.5981], ["La", 0.2007, 0.8134, 0.8673], ["La", 0.2976, 0.4265, 0.813], ["O", 0.9222, 0.8856, 0.7831], ["O", 0.5843, 0.6761, 0.9078], ["La", 0.9962, 0.3788, 0.7465], ["O", 0.5774, 0.5157, 0.6801], ["La", 0.3989, 0.503, 0.8798], ["O", 0.6759, 0.8409, 0.9645], ["O", 0.5722, 0.2349, 0.7929], ["O", 0.7758, 0.4354, 0.9105], ["O", 0.6691, 0.3343, 0.5997], ["O", 0.6585, 0.345, 0.9671], ["La", 0.2927, 0.0204, 0.9357], ["La", 0.4704, 0.7894, 0.9372], ["La", 0.1878, 0.1701, 0.754], ["O", 0.8433, 0.1817, 0.7185], ["La", 0.6326, 0.0131, 0.6883], ["O", 0.9079, 0.7116, 0.6606], ["N", 0.876, 0.4919, 0.771], ["La", 0.4964, 0.1286, 0.6287], ["La", 0.8059, 0.9794, 0.7517], ["O", 0.096, 0.2815, 0.8433], ["O", 0.3678, 0.6585, 0.5964], ["O", 0.8173, 0.1211, 0.902], ["O", 0.7343, 0.6291, 0.7348], ["O", 0.0119, 0.5222, 0.5992], ["La", 0.4661, 0.5597, 0.7294], ["La", 0.2386, 0.9927, 0.6938], ["O", 0.0811, 0.8515, 0.9095], ["N", 0.5049, 0.008, 0.9603], ["La", 0.7486, 0.4718, 0.8641], ["N", 0.8123, 0.1489, 0.6009], ["La", 0.7005, 0.9209, 0.6171], ["O", 0.4747, 0.3337, 0.7434], ["O", 0.9875, 0.4724, 0.9668], ["La", 0.4713, 0.0799, 0.7543], ["O", 0.3408, 0.1973, 0.9674], ["La", 0.4082, 0.1622, 0.831], ["N", 0.4874, 0.1112, 0.706], ["La", 0.9806, 0.7577, 0.755], ["La", 0.5193, 0.8134, 0.8102], ["N", 0.9981, 0.9764, 0.7192], ["O", 0.3663, 0.6283, 0.8409], ["La", 0.9281, 0.3382, 0.629], ["O", 0.4334, 0.9435, 0.8363], ["La", 0.0075, 0.6308, 0.9336], ["La", 0.051, 0.8996, 0.6283], ["O", 0.6136, 0.8222, 0.7168], ["O", 0.2752, 0.9282, 0.6518], ["La", 0.0363, 0.1866, 0.6876], ["La", 0.7788, 0.2158, 0.8055], ["O", 0.209, 0.3724, 0.7285], ["N", 0.7268, 0.2572, 0.8519], ["O", 0.7412, 0.9856, 0.8305], ["O", 0.1826, 0.4511, 0.9075], ["O", 0.5056, 0.4944, 0.6004], ["O", 0.3716, 0.3282, 0.9147], ["La", 0.713, 0.5297, 0.6307], ["O", 0.9879, 0.0164, 0.5978], ["O", 0.1713, 0.8298, 0.598], ["La", 0.8744, 0.8931, 0.9331], ["O", 0.7137, 0.3012, 0.6597], ["N", 0.833, 0.7071, 0.6013], ["O", 0.8335, 0.9967, 0.6628], ["N", 0.9807, 0.2064, 0.777], ["O", 0.8685, 0.1734, 0.9674], ["O", 0.1623, 0.9797, 0.8456], ["La", 0.6115, 0.4884, 0.936], ["O", 0.617, 0.9974, 0.7758], ["La", 0.2974, 0.348, 0.6307], ["O", 0.5238, 0.8766, 0.6509], ["La", 0.6256, 0.0177, 0.8706], ["O", 0.174, 0.8231, 0.9652], ["La", 0.6453, 0.3685, 0.7008], ["O", 0.461, 0.4929, 0.9683], ["O", 0.3052, 0.6313, 0.9667], ["O", 0.3293, 0.1684, 0.6004], ["La", 0.792, 0.7784, 0.6915], ["La", 0.2919, 0.7466, 0.629], ["O", 0.4714, 0.596, 0.7782], ["La", 0.6468, 0.4703, 0.7783], ["N", 0.4926, 0.4138, 0.8415], ["La", 0.7302, 0.2114, 0.94], ["O", 0.0029, 0.5762, 0.8676], ["O", 0.2482, 0.1889, 0.8003], ["N", 0.0414, 0.0383, 0.9618], ["N", 0.4933, 0.9676, 0.6], ["La", 0.0069, 0.0433, 0.8227], ["O", 0.2274, 0.95, 0.7478], ["La", 0.9887, 0.3451, 0.8769], ["La", 0.2111, 0.3285, 0.9462], ["O", 0.4038, 0.9117, 0.9004], ["O", 0.2076, 0.1491, 0.6643], ["N", 0.8396, 0.6756, 0.9598]]}, "structure_after_r2scan": {"lattice_angstrom": [[9.228, 5.328, 0.0], [-9.228, 5.328, 0.0], [0.0, 0.0, 48.558]], "sites_fractional": [["Si", 0.0022, 0.5054, 0.5655], ["Si", 0.168, 0.8332, 0.5644], ["Si", 0.0, 0.0019, 0.5645], ["Si", 0.1602, 0.3319, 0.5644], ["Si", 0.339, 0.6614, 0.5636], ["Si", 0.331, 0.1663, 0.5656], ["Si", 0.4971, 0.4951, 0.5662], ["Si", 0.6654, 0.8299, 0.5539], ["Si", 0.4972, 0.9957, 0.5656], ["Si", 0.6674, 0.3329, 0.5651], ["Si", 0.8358, 0.6752, 0.5668], ["Si", 0.8258, 0.1636, 0.566], ["C", 0.1713, 0.6672, 0.5519], ["C", 0.333, 0.0006, 0.552], ["C", 0.1657, 0.1676, 0.5517], ["C", 0.3322, 0.494, 0.5513], ["C", 0.4993, 0.8322, 0.55], ["C", 0.4996, 0.332, 0.5523], ["C", 0.6638, 0.6617, 0.5516], ["C", 0.8324, 0.9997, 0.5509], ["C", 0.663, 0.1649, 0.5517], ["C", 0.8338, 0.5041, 0.5529], ["C", 0.0016, 0.8354, 0.5517], ["C", 0.9945, 0.3329, 0.5522], ["Si", 0.1671, 0.6661, 0.5129], ["Si", 0.3336, 0.001, 0.5131], ["Si", 0.1672, 0.1667, 0.5129], ["Si", 0.3327, 0.4979, 0.5127], ["Si", 0.4989, 0.8336, 0.5112], ["Si", 0.4993, 0.3325, 0.5132], ["Si", 0.6659, 0.664, 0.5118], ["Si", 0.8341, 0.0013, 0.5116], ["Si", 0.6659, 0.1669, 0.5131], ["Si", 0.8339, 0.501, 0.5135], ["Si", 0.0008, 0.8335, 0.513], ["Si", 0.9983, 0.3335, 0.5132], ["C", 0.1667, 0.5, 0.4997], ["C", 0.3333, 0.8333, 0.4997], ["C", 0.1667, 1.0, 0.4997], ["C", 0.3333, 0.3333, 0.4997], ["C", 0.5, 0.6667, 0.4997], ["C", 0.5, 0.1667, 0.4997], ["C", 0.6667, 0.5, 0.4997], ["C", 0.8333, 0.8333, 0.4997], ["C", 0.6667, 1.0, 0.4997], ["C", 0.8333, 0.3333, 0.4997], ["C", 0.0, 0.6667, 0.4997], ["C", 0.0, 0.1667, 0.4997], ["Si", 0.1667, 0.5, 0.4607], ["Si", 0.3333, 0.8333, 0.4607], ["Si", 0.1667, 1.0, 0.4607], ["Si", 0.3333, 0.3333, 0.4607], ["Si", 0.5, 0.6667, 0.4607], ["Si", 0.5, 0.1667, 0.4607], ["Si", 0.6667, 0.5, 0.4607], ["Si", 0.8333, 0.8333, 0.4607], ["Si", 0.6667, 1.0, 0.4607], ["Si", 0.8333, 0.3333, 0.4607], ["Si", 0.0, 0.6667, 0.4607], ["Si", 0.0, 0.1667, 0.4607], ["C", 0.1667, 0.6667, 0.4477], ["C", 0.3333, 0.0, 0.4477], ["C", 0.1667, 0.1667, 0.4477], ["C", 0.3333, 0.5, 0.4477], ["C", 0.5, 0.8333, 0.4477], ["C", 0.5, 0.3333, 0.4477], ["C", 0.6667, 0.6667, 0.4477], ["C", 0.8333, 0.0, 0.4477], ["C", 0.6667, 0.1667, 0.4477], ["C", 0.8333, 0.5, 0.4477], ["C", 0.0, 0.8333, 0.4477], ["C", 0.0, 0.3333, 0.4477], ["Si", 0.1667, 0.6667, 0.4088], ["Si", 0.3333, 0.0, 0.4088], ["Si", 0.1667, 0.1667, 0.4088], ["Si", 0.3333, 0.5, 0.4088], ["Si", 0.5, 0.8333, 0.4088], ["Si", 0.5, 0.3333, 0.4088], ["Si", 0.6667, 0.6667, 0.4088], ["Si", 0.8333, 0.0, 0.4088], ["Si", 0.6667, 0.1667, 0.4088], ["Si", 0.8333, 0.5, 0.4088], ["Si", 0.0, 0.8333, 0.4088], ["Si", 0.0, 0.3333, 0.4088], ["C", 1.0, 0.5, 0.3959], ["C", 0.1667, 0.8333, 0.3959], ["C", 0.0, 0.0, 0.3959], ["C", 0.1667, 0.3333, 0.3959], ["C", 0.3333, 0.6667, 0.3959], ["C", 0.3333, 0.1667, 0.3959], ["C", 0.5, 0.5, 0.3959], ["C", 0.6667, 0.8333, 0.3959], ["C", 0.5, 1.0, 0.3959], ["C", 0.6667, 0.3333, 0.3959], ["C", 0.8333, 0.6667, 0.3959], ["C", 0.8333, 0.1667, 0.3959], ["Si", 1.0, 0.5, 0.3569], ["Si", 0.1667, 0.8333, 0.3569], ["Si", 0.0, 0.0, 0.3569], ["Si", 0.1667, 0.3333, 0.3569], ["Si", 0.3333, 0.6667, 0.3569], ["Si", 0.3333, 0.1667, 0.3569], ["Si", 0.5, 0.5, 0.3569], ["Si", 0.6667, 0.8333, 0.3569], ["Si", 0.5, 1.0, 0.3569], ["Si", 0.6667, 0.3333, 0.3569], ["Si", 0.8333, 0.6667, 0.3569], ["Si", 0.8333, 0.1667, 0.3569], ["C", 0.1667, 0.6667, 0.344], ["C", 0.3333, 0.0, 0.344], ["C", 0.1667, 0.1667, 0.344], ["C", 0.3333, 0.5, 0.344], ["C", 0.5, 0.8333, 0.344], ["C", 0.5, 0.3333, 0.344], ["C", 0.6667, 0.6667, 0.344], ["C", 0.8333, 0.0, 0.344], ["C", 0.6667, 0.1667, 0.344], ["C", 0.8333, 0.5, 0.344], ["C", 0.0, 0.8333, 0.344], ["C", 0.0, 0.3333, 0.344], ["H", 0.1667, 0.6667, 0.3219], ["H", 0.3333, 0.0, 0.3219], ["H", 0.1667, 0.1667, 0.3219], ["H", 0.3333, 0.5, 0.3219], ["H", 0.5, 0.8333, 0.3219], ["H", 0.5, 0.3333, 0.3219], ["H", 0.6667, 0.6667, 0.3219], ["H", 0.8333, 0.0, 0.3219], ["H", 0.6667, 0.1667, 0.3219], ["H", 0.8333, 0.5, 0.3219], ["H", 0.0, 0.8333, 0.3219], ["H", 0.0, 0.3333, 0.3219], ["Si", 0.9971, 0.4963, 0.0003], ["Si", 0.1667, 0.8313, 0.9991], ["Si", 0.0079, 0.0051, 0.9967], ["Si", 0.1657, 0.3336, 0.0111], ["Si", 0.3245, 0.6603, 1.0], ["Si", 0.3391, 0.1722, 0.0004], ["Si", 0.496, 0.4995, 0.0013], ["Si", 0.6692, 0.8338, 0.9988], ["Si", 0.5008, 0.0009, 0.9958], ["Si", 0.6675, 0.336, 0.0006], ["Si", 0.8356, 0.6689, 0.9958], ["Si", 0.8386, 0.1636, 0.0005], ["C", 0.1634, 0.6646, 0.0131], ["C", 0.3346, 0.0009, 0.0115], ["C", 0.1694, 0.1679, 0.0135], ["C", 0.3324, 0.5014, 0.015], ["C", 0.498, 0.8312, 0.0108], ["C", 0.5019, 0.336, 0.0139], ["C", 0.6672, 0.6665, 0.0116], ["C", 0.8367, 0.9978, 0.0124], ["C", 0.6689, 0.1663, 0.0116], ["C", 0.8342, 0.5026, 0.0124], ["C", 0.0014, 0.8351, 0.0111], ["C", 0.9986, 0.3325, 0.0147], ["Si", 0.1658, 0.667, 0.0517], ["Si", 0.3343, 0.0, 0.0509], ["Si", 0.1666, 0.1651, 0.0529], ["Si", 0.3342, 0.5014, 0.0536], ["Si", 0.4995, 0.8336, 0.0506], ["Si", 0.5011, 0.3338, 0.0521], ["Si", 0.668, 0.6667, 0.0509], ["Si", 0.8335, 0.9983, 0.0512], ["Si", 0.6662, 0.1655, 0.051], ["Si", 0.8337, 0.5018, 0.0512], ["Si", 0.9991, 0.833, 0.0505], ["Si", 0.9984, 0.3333, 0.0534], ["C", 0.1667, 0.5, 0.0647], ["C", 0.3333, 0.8333, 0.0647], ["C", 0.1667, 1.0, 0.0647], ["C", 0.3333, 0.3333, 0.0647], ["C", 0.5, 0.6667, 0.0647], ["C", 0.5, 0.1667, 0.0647], ["C", 0.6667, 0.5, 0.0647], ["C", 0.8333, 0.8333, 0.0647], ["C", 0.6667, 1.0, 0.0647], ["C", 0.8333, 0.3333, 0.0647], ["C", 0.0, 0.6667, 0.0647], ["C", 0.0, 0.1667, 0.0647], ["Si", 0.1667, 0.5, 0.1037], ["Si", 0.3333, 0.8333, 0.1037], ["Si", 0.1667, 1.0, 0.1037], ["Si", 0.3333, 0.3333, 0.1037], ["Si", 0.5, 0.6667, 0.1037], ["Si", 0.5, 0.1667, 0.1037], ["Si", 0.6667, 0.5, 0.1037], ["Si", 0.8333, 0.8333, 0.1037], ["Si", 0.6667, 1.0, 0.1037], ["Si", 0.8333, 0.3333, 0.1037], ["Si", 0.0, 0.6667, 0.1037], ["Si", 0.0, 0.1667, 0.1037], ["C", 0.1667, 0.6667, 0.1167], ["C", 0.3333, 0.0, 0.1167], ["C", 0.1667, 0.1667, 0.1167], ["C", 0.3333, 0.5, 0.1167], ["C", 0.5, 0.8333, 0.1167], ["C", 0.5, 0.3333, 0.1167], ["C", 0.6667, 0.6667, 0.1167], ["C", 0.8333, 0.0, 0.1167], ["C", 0.6667, 0.1667, 0.1167], ["C", 0.8333, 0.5, 0.1167], ["C", 0.0, 0.8333, 0.1167], ["C", 0.0, 0.3333, 0.1167], ["Si", 0.1667, 0.6667, 0.1556], ["Si", 0.3333, 0.0, 0.1556], ["Si", 0.1667, 0.1667, 0.1556], ["Si", 0.3333, 0.5, 0.1556], ["Si", 0.5, 0.8333, 0.1556], ["Si", 0.5, 0.3333, 0.1556], ["Si", 0.6667, 0.6667, 0.1556], ["Si", 0.8333, 0.0, 0.1556], ["Si", 0.6667, 0.1667, 0.1556], ["Si", 0.8333, 0.5, 0.1556], ["Si", 0.0, 0.8333, 0.1556], ["Si", 0.0, 0.3333, 0.1556], ["C", 1.0, 0.5, 0.1684], ["C", 0.1667, 0.8333, 0.1684], ["C", 0.0, 0.0, 0.1684], ["C", 0.1667, 0.3333, 0.1684], ["C", 0.3333, 0.6667, 0.1684], ["C", 0.3333, 0.1667, 0.1684], ["C", 0.5, 0.5, 0.1684], ["C", 0.6667, 0.8333, 0.1684], ["C", 0.5, 1.0, 0.1684], ["C", 0.6667, 0.3333, 0.1684], ["C", 0.8333, 0.6667, 0.1684], ["C", 0.8333, 0.1667, 0.1684], ["Si", 1.0, 0.5, 0.2074], ["Si", 0.1667, 0.8333, 0.2074], ["Si", 0.0, 0.0, 0.2074], ["Si", 0.1667, 0.3333, 0.2074], ["Si", 0.3333, 0.6667, 0.2074], ["Si", 0.3333, 0.1667, 0.2074], ["Si", 0.5, 0.5, 0.2074], ["Si", 0.6667, 0.8333, 0.2074], ["Si", 0.5, 1.0, 0.2074], ["Si", 0.6667, 0.3333, 0.2074], ["Si", 0.8333, 0.6667, 0.2074], ["Si", 0.8333, 0.1667, 0.2074], ["C", 0.1667, 0.6667, 0.2204], ["C", 0.3333, 0.0, 0.2204], ["C", 0.1667, 0.1667, 0.2204], ["C", 0.3333, 0.5, 0.2204], ["C", 0.5, 0.8333, 0.2204], ["C", 0.5, 0.3333, 0.2204], ["C", 0.6667, 0.6667, 0.2204], ["C", 0.8333, 0.0, 0.2204], ["C", 0.6667, 0.1667, 0.2204], ["C", 0.8333, 0.5, 0.2204], ["C", 0.0, 0.8333, 0.2204], ["C", 0.0, 0.3333, 0.2204], ["H", 0.1667, 0.6667, 0.2424], ["H", 0.3333, 0.0, 0.2424], ["H", 0.1667, 0.1667, 0.2424], ["H", 0.3333, 0.5, 0.2424], ["H", 0.5, 0.8333, 0.2424], ["H", 0.5, 0.3333, 0.2424], ["H", 0.6667, 0.6667, 0.2424], ["H", 0.8333, 0.0, 0.2424], ["H", 0.6667, 0.1667, 0.2424], ["H", 0.8333, 0.5, 0.2424], ["H", 0.0, 0.8333, 0.2424], ["H", 0.0, 0.3333, 0.2424], ["O", 0.1235, 0.3762, 0.6562], ["O", 0.1488, 0.3355, 0.5979], ["La", 0.1977, 0.7923, 0.8676], ["La", 0.2911, 0.4049, 0.8137], ["O", 0.9392, 0.8861, 0.7815], ["O", 0.5771, 0.6661, 0.9078], ["La", 0.9802, 0.352, 0.7447], ["O", 0.5726, 0.5066, 0.6848], ["La", 0.3946, 0.4895, 0.8808], ["O", 0.6771, 0.839, 0.9648], ["O", 0.5786, 0.2262, 0.7938], ["O", 0.7699, 0.4214, 0.9112], ["O", 0.6692, 0.3306, 0.5992], ["O", 0.6598, 0.3398, 0.9671], ["La", 0.294, 0.014, 0.9357], ["La", 0.4691, 0.7804, 0.9383], ["La", 0.1638, 0.1424, 0.7547], ["O", 0.8221, 0.1551, 0.7172], ["La", 0.6133, 0.9907, 0.6864], ["O", 0.8975, 0.7001, 0.6609], ["N", 0.8653, 0.4859, 0.7612], ["La", 0.4877, 0.1241, 0.6275], ["La", 0.7826, 0.9426, 0.7508], ["O", 0.0693, 0.2538, 0.8407], ["O", 0.3737, 0.6608, 0.5961], ["O", 0.8147, 0.097, 0.9034], ["O", 0.73, 0.6623, 0.7389], ["O", 0.0124, 0.5207, 0.5993], ["La", 0.4568, 0.5408, 0.7287], ["La", 0.2376, 0.9939, 0.6933], ["O", 0.0883, 0.8415, 0.9088], ["N", 0.5023, 0.0033, 0.9603], ["La", 0.7408, 0.4477, 0.8648], ["N", 0.8073, 0.1379, 0.6006], ["La", 0.6877, 0.9054, 0.6158], ["O", 0.488, 0.335, 0.7436], ["O", 0.9886, 0.4702, 0.9673], ["La", 0.4736, 0.0772, 0.7539], ["O", 0.3411, 0.1931, 0.9674], ["La", 0.4052, 0.144, 0.8311], ["N", 0.4853, 0.1073, 0.7055], ["La", 0.9787, 0.7489, 0.7516], ["La", 0.5033, 0.7878, 0.8107], ["N", 0.992, 0.9653, 0.7173], ["O", 0.3481, 0.6053, 0.8419], ["La", 0.9221, 0.3293, 0.6277], ["O", 0.4291, 0.9252, 0.8371], ["La", 0.0034, 0.6241, 0.9347], ["La", 0.0439, 0.8935, 0.6285], ["O", 0.5889, 0.8076, 0.7156], ["O", 0.2729, 0.9154, 0.6529], ["La", 0.0231, 0.1725, 0.6863], ["La", 0.7686, 0.1766, 0.807], ["O", 0.1949, 0.345, 0.7281], ["N", 0.7215, 0.2325, 0.854], ["O", 0.7296, 0.9515, 0.8307], ["O", 0.1768, 0.4293, 0.9078], ["O", 0.5033, 0.4907, 0.6002], ["O", 0.3697, 0.3154, 0.9154], ["La", 0.7099, 0.5236, 0.6294], ["O", 0.9885, 0.0109, 0.5975], ["O", 0.1682, 0.8301, 0.5981], ["La", 0.8744, 0.8942, 0.9334], ["O", 0.7084, 0.2916, 0.6582], ["N", 0.8298, 0.7016, 0.6013], ["O", 0.8221, 0.9811, 0.6616], ["N", 0.9599, 0.1806, 0.7755], ["O", 0.8684, 0.1727, 0.9676], ["O", 0.1593, 0.9573, 0.845], ["La", 0.6117, 0.4837, 0.9369], ["O", 0.6043, 0.9744, 0.7763], ["La", 0.2923, 0.3447, 0.6304], ["O", 0.5118, 0.8381, 0.6499], ["La", 0.6219, 0.9918, 0.872], ["O", 0.1707, 0.8192, 0.9653], ["La", 0.6513, 0.3546, 0.7008], ["O", 0.4601, 0.4912, 0.9684], ["O", 0.3001, 0.6255, 0.967], ["O", 0.3282, 0.169, 0.5998], ["La", 0.778, 0.7666, 0.6903], ["La", 0.2795, 0.7323, 0.628], ["O", 0.455, 0.5759, 0.7789], ["La", 0.6474, 0.4627, 0.7782], ["N", 0.4822, 0.3937, 0.8422], ["La", 0.726, 0.2014, 0.9399], ["O", 0.9947, 0.5538, 0.8667], ["O", 0.242, 0.1689, 0.8006], ["N", 0.0407, 0.0363, 0.962], ["N", 0.49, 0.9649, 0.6001], ["La", 0.0035, 0.0185, 0.8231], ["O", 0.2307, 0.9429, 0.7464], ["La", 0.9828, 0.3244, 0.877], ["La", 0.2139, 0.3203, 0.9472], ["O", 0.4032, 0.8978, 0.9006], ["O", 0.1963, 0.1388, 0.6621], ["N", 0.8367, 0.6716, 0.96]]}, "definitions": "The barrier for holes is the channel's valence edge less the insulator's, and that for electrons is the insulator's conduction edge less the channel's. By our own rule, the glass's valence edge passes over one filled level for every 20 anions, which in oxides usually puts it 0.2 to 0.7 eV under the highest, and with nitrogen can put it further. Its conduction edge passes over up to as many empty levels that are spread over fewer than ten atoms.", "run_times": ["r²SCAN and HSE06 on the channel's crystal (8 atoms): 8 s on 16 vCPUs (Intel Xeon).", "melt, quench and vibrations of the glass with PET-MAD, 6 runs (92 atoms): 1,346 to 2,414 s each on 4 vCPUs (AMD EPYC).", "r²SCAN relaxation of the glass in the DFT code, 6 runs (92 atoms): 142 to 926 s each on 16 vCPUs (AMD EPYC, Intel Xeon).", "levels of the glass in the DFT code, once with HSE06 and twice with dielectric-dependent PBE0, 6 runs (92 atoms): 283 to 610 s each on 16 vCPUs (AMD EPYC, Intel Xeon).", "melt and quench of the insulator on the channel with PET-MAD, 10 runs (264 atoms): 1,027 to 1,614 s each on 16 vCPUs (AMD EPYC).", "r²SCAN relaxation of the stack in the DFT code, 10 runs (360 atoms): 288 to 1,242 s each on 16 vCPUs (AMD EPYC, Intel Xeon)."]}